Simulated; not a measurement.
{"formula": "CdC2H3PO3·H2O", "space_group": "Pmn2_1", "property": "spontaneous polarisation and its reversal", "method": {"name": "r²SCAN+rVV10, by the Berry phase along a path from a relaxed non-polar structure, at 0 K", "program": "The DFT code, with our own scripts for that structure, the path, the branch and the barrier", "known_error": "No measurement tests this route's polarisation, but those of 22 ferroelectric phases were typically 28% from the measured ones in our tests."}, "notes": ["The polarisation by this route is the change from the reference, a non-polar structure halfway to the reversed crystal, on the one branch that the Berry phase follows over 8 points of a path from there to the crystal, which are interpolated and not relaxed. It is the charge that this route carries, and one that moves other atoms, or turns whole molecules, can give another size or the opposite sign.", "Protons move on this route. One that turns whole molecules or groups right over isn't tried, and may be far easier, with a polarisation of another size or the opposite sign.", "The reference was relaxed with its symmetry held, and is given with its own axes, origin and order of sites.", "The reference is the top of the path. Another route could be easier.", "Of three far references that were found, DFT was given only the one that a learned potential, PET-OMat, chose after relaxing each itself. No value here is the potential's.", "References were sought only in the crystal's primitive cell. An antipolar order that needs a larger cell wasn't tried, and could lie far lower, even below the crystal.", "The remaining notes are on the crystal's structure and ground state.", "The gap in r²SCAN+rVV10 is typically 20 to 30% too narrow, by our tests."], "caution": "Some of these results are doubtful; see the notes after them.", "structure": {"cell": {"a": 5.8, "b": 8.842, "c": 5.05}, "sites": [["Cd", "2a", 0, 0.039, 0], ["H", "2a", 0, 0.407, 0.2966], ["H", "2a", 0, 0.5965, 0.1406], ["H", "2a", 0, 0.5283, 0.7352], ["H", "4b", 0.1333, 0.2013, 0.5482], ["C", "2a", 0, 0.5289, 0.3195], ["C", "2a", 0, 0.5958, 0.5556], ["P", "2a", 0, 0.7972, 0.5768], ["O", "2a", 0, 0.2094, 0.6662], ["O", "2a", 0, 0.8567, 0.2966], ["O", "4b", 0.2129, 0.8517, 0.7371]], "relaxed_in": "r²SCAN+rVV10", "starting_structure": "a measured one from the Crystallography Open Database"}, "values": {"spontaneous_polarisation_μC_per_cm2": null, "switching_barrier_upper_bound_meV_per_atom": 483, "polar_well_depth_upper_bound_meV_per_atom": null, "ideal_switching_field_upper_bound_MV_per_cm": null, "polarisation_by_this_route_μC_per_cm2": 8.8, "its_components_along_the_axes_μC_per_cm2": {"c": 8.8}, "quanta_between_branches_μC_per_cm2": {"c": 31.2}, "shifts_along_the_polarisation_Å": {"Cd": -0.55, "H1": -0.4, "H2": 0.16, "H3": -0.54, "H4": -0.31, "C1": -0.68, "C2": -1.05, "P": -0.16, "O1": 0.29, "O2": -0.32, "O3": 0.02}, "reference_band_gap_eV": 1.81, "reference_energy_above_the_crystal_meV_per_atom": 483, "reference_structure": {"space_group": "P2_1/m", "cell": {"a": 6.318, "b": 4.641, "c": 8.248, "beta": 92.62}, "sites": [["Cd", "2e", 0.2006, 0.25, 0.0788], ["H", "2e", 0.3764, 0.25, 0.6259], ["H", "2e", 0.6422, 0.25, 0.8931], ["H", "2e", 0.8678, 0.25, 0.8085], ["H", "4f", 0.1934, 0.5162, 0.4958], ["C", "4f", 0.317, 0.5947, 0.583], ["P", "2e", 0.7519, 0.25, 0.1994], ["O", "2e", 0.545, 0.25, 0.0981], ["O", "2e", 0.7137, 0.25, 0.79], ["O", "4f", 0.1028, 0.5008, 0.8459]]}}, "ground_state": {"method": "r²SCAN+rVV10", "program": "dft", "energy_above_hull_meV_per_atom": 140, "magnetic_order": "none"}, "notes_on_the_results": {"notes": ["The polarisation is given as this route's and not as the crystal's, since a path with a barrier of over 300 meV per atom doesn't show that a field could reverse the crystal.", "The shifts of the crystal's sites run from the reference to the crystal, and are measured from the mean of the O atoms. The largest shift in any direction is 1.13 Å, of C.", "No switching field is given, since the polarisation, as interpolated over 4 even steps, grows only slowly along part of the path, or falls there.", "The path has a gap at every point that was calculated.", "Another reference, in space group P2/c, lies 500 meV per atom above the crystal. Its unrelaxed path's barrier is 500 meV per atom. By that route the polarisation would be 71.3 μC/cm² along +c, since other atoms end in other places, and so more or less charge is carried across the crystal.", "The reference lies so high that it says little of how firmly the crystal is polar, and no depth is given for the polar well.", "The search went on to far references, which take a large shear, or a shift of over 1.2 Å for some atom or 0.56 Å as a root mean square, but any that DFT was given couldn't be relaxed, or changed too far as it relaxed.", "The remaining notes are on the crystal's structure and ground state.", "The crystal's relaxation moved far from the starting structure.", "Its volume ends 10% smaller and its cell's b ends 10% shorter than in the measured structure from which it began. The calculation leaves out thermal and zero-point expansion."]}, "run_times": {"this_property": ["r²SCAN+rVV10 relaxation, 12 runs (26 atoms): from 7 s (48 k-points, 2 steps) to 48 s (36 k-points, 24 steps) on 16 vCPUs, summing to 3.6 min.", "r²SCAN+rVV10 single point with band energies, 5 runs (26 atoms): from 6 s (48 k-points, bands at 28 k-points) to 15 s (120 k-points, bands at 194 k-points) on 16 vCPUs (AMD EPYC), summing to 50 s.", "r²SCAN+rVV10 single point with Berry-phase polarisation, 21 runs (26 atoms): from 11 s (168 k-points) to 21 s (216 k-points) on 16 vCPUs, summing to 5.4 min.", "The learned potential PET-OMat, screening of polarisation-switching paths (26 atoms, 3 paths): 28 s on 4 vCPUs (AMD EPYC).", "Together these used 2.7 vCPU-hours."]}}